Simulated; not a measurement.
{"reaction": "SnH2(NH3) → SnH2 + NH3", "what": "Loss of NH3 from amminedihydridotin as a neutral molecule, in the gas", "ligands": {"NH3": "ammine"}, "about": "Each species is calculated as one uncharged molecule in vacuum, in its lowest form found, whatever its form in a real solid, liquid or vapour. Molecules are chosen to fill series, and some have never been made.", "series": ["Loss of NH3 from MH2(NH3) as a neutral molecule, in the gas", "Loss of L from SnH2L as a neutral molecule, in the gas"], "method": {"program": "The DFT code, in Gaussian basis sets, with all electrons and scalar relativity (X2C).", "structures": "Shapes, conformers and spins were searched with the learned potential OrbMol-v2. The lowest few of each spin were then relaxed in PBE0-D3(BJ), which also gave the harmonic vibrations. That used x2c-TZVPPall on C and H, and the energies' basis on other atoms.", "energies": "Single points on those structures, each with a search for lower electronic states, in x2c-TZVPPall (quadruple zeta from K on) with added diffuse functions, and with no counterpoise correction. Open shells are unrestricted, and so is a singlet where that lowers it. Each species has the spin that is lowest in ωB97M-V, which is the main method. ωB97M(2) is a double hybrid.", "CCSD(T)": "On restricted Hartree–Fock orbitals, in x2c-TZVPPall, plus MP2's change on going to x2c-QZVPPall with added diffuse functions. Hf to Hg instead have cc-pwCVTZ-PP and cc-pwCVQZ-PP, with core potentials. The valence is correlated, with any shells just under it, and the rest is frozen. It isn't extrapolated to a complete basis.", "thermal_terms": "An ideal gas at 1 bar, of rigid rotors with PBE0-D3(BJ)'s unscaled harmonic vibrations. The entropy of modes under about 100 cm⁻¹ is damped by Grimme's formula. Only one conformer counts, so entropies and free energies of floppy molecules are rough. All the methods share these terms, and the spin–orbit shift.", "charges_and_bond_orders": "Intrinsic charges and spin populations come from the DFT code's own form of intrinsic atomic orbitals, and bond orders are Wiberg–Mayer indices in similar orbitals.", "spin_orbit_coupling": "Its shift is that of self-consistent two-component PBE0, in a triple-zeta basis with spin–orbit core potentials on heavy atoms. A light degenerate radical has its first-order lowering instead, and a free F, Cl or Br atom has its hydride's shift plus that lowering (an atom's from the DFT code's built-in PBE atom)."}, "check_against_measurements": "This reaction counts as unchecked, as the check had too few cases like it. On 25 measured binding enthalpies of neutral ligands (mostly CO on transition metals, and amines and ethers on group 13), ωB97M-V is off by a mean of 13 kJ/mol (12%), and misses the marks that were set beforehand.", "check_of_the_search": "Of 139 random reactions that were searched again, with 2.5 times the effort and other random starts, 0 of 263 species and 2 of 32 saddles came out over 4 kJ/mol lower. The largest fall in a barrier was 41 kJ/mol (13%). The reaction enthalpies moved by a mean of 0.1 kJ/mol (0.04%). That leaves out 1 whose repeat hadn't ended.", "products_less_reactants": {"enthalpy_at_298_K_kJ_per_mol": {"ωB97M-V": 81.6, "PBE0-D3(BJ)": 86.3, "r²SCAN-D4": 90.6, "ωB97M(2)": 83.2, "CCSD(T)": 78.5}, "agreement": "The 5 values agree on its sign. They span 12 kJ/mol, or 15% of ωB97M-V's.", "its_parts_kJ_per_mol": {"ωB97M-V electronic energy": 92.9, "spin–orbit shift": -0.9, "PBE0-D3(BJ) zero-point energy": -14.8, "heating to 298 K": 4.4}, "PBE0-D3(BJ)_entropy_at_298_K_J_per_mol_K": 124, "ωB97M-V_Gibbs_energy_at_1_bar_kJ_per_mol": {"298 K": 45, "500 K": 19, "700 K": -5}, "D3(BJ)_dispersion's_part_of_PBE0's_value_kJ_per_mol": 5.3}, "the_broken_bond_in_PBE0-D3(BJ)": {"ligand": "NH3", "distances_Å": {"Sn–N": 2.39}, "bond_order": 0.44, "relaxed_force_constant_N_per_m": 74, "ligand's_intrinsic_charge_e": 0.24, "ligand's_Bader_charge_e": 0.11, "electronic_energy_to_part_the_unrelaxed_fragments_kJ_per_mol": 98, "their_relaxation_afterwards_kJ_per_mol": {"the rest": 0, "the ligand": 0}}, "ceilings_on_the_rate": {"method": "A rough ceiling, as no path was searched: the equilibrium constant, times the rate at which the two products would rejoin if every collision of hard spheres 5 Å across did so, and at most kT/h. A barrier to rejoining, a change of spin or the need to line up makes the real rate lower, perhaps by powers of ten. It's the forward rate alone, in the high-pressure limit, so a small molecule at a reactor's pressure can be far slower, and a surface far faster. The rates aren't checked against measurements, and an error of 10 kJ/mol changes one 8-fold at 300 °C. The methods share their entropies, whose error can be tenfold too, and isn't in the spread.", "200 °C": {"log10_of_the_rate_per_s": {"ωB97M-V": 7.5, "PBE0-D3(BJ)": 7.0, "r²SCAN-D4": 6.5, "ωB97M(2)": 7.3, "CCSD(T)": 7.8}, "spread_across_methods_in_powers_of_ten": 1.3, "in_ωB97M-V": {"set_by": "the products' parting", "ΔH_kJ_per_mol": 81, "log10_of_the_prefactor_of_exp(−ΔH/RT)_per_s": 16.4}}, "300 °C": {"log10_of_the_rate_per_s": {"ωB97M-V": 9.0, "PBE0-D3(BJ)": 8.6, "r²SCAN-D4": 8.2, "ωB97M(2)": 8.9, "CCSD(T)": 9.3}, "spread_across_methods_in_powers_of_ten": 1.1, "in_ωB97M-V": {"set_by": "the products' parting", "ΔH_kJ_per_mol": 79, "log10_of_the_prefactor_of_exp(−ΔH/RT)_per_s": 16.3}}, "400 °C": {"log10_of_the_rate_per_s": {"ωB97M-V": 10.1, "PBE0-D3(BJ)": 9.7, "r²SCAN-D4": 9.4, "ωB97M(2)": 10.0, "CCSD(T)": 10.3}, "spread_across_methods_in_powers_of_ten": 0.9, "in_ωB97M-V": {"set_by": "the products' parting", "ΔH_kJ_per_mol": 78, "log10_of_the_prefactor_of_exp(−ΔH/RT)_per_s": 16.2}}}, "species": [{"species": "SnH2(NH3)", "name": "amminedihydridotin", "formula": "H5NSn", "spin": "singlet", "starts_relaxed": {"by the learned potential": 40, "by DFT, until clearly higher": 3}, "in_PBE0-D3(BJ)": {"bonds_to_the_centre": [{"ligand": "H", "count": 2, "distances_Å": {"Sn–H": 1.781}, "bond_order": 0.95, "relaxed_force_constant_N_per_m": 165, "ligand's_intrinsic_charge_e": -0.19}, {"ligand": "NH3", "count": 1, "distances_Å": {"Sn–N": 2.39}, "bond_order": 0.44, "relaxed_force_constant_N_per_m": 74, "ligand's_intrinsic_charge_e": 0.24}], "angles_degrees": {"H–Sn–H": [91], "H–Sn–N": [84]}, "centre's_charge_e": {"intrinsic": 0.14, "Bader": 0.79}, "dipole_moment_D": 4.6, "highest_filled_level_eV": -5.6, "orbital_gap_eV": 4.38, "zero_point_energy_kJ_per_mol": 130.8, "entropy_at_298_K_J_per_mol_K": 298, "strongest_harmonic_infrared_bands_[cm⁻¹,km/mol]": [[642, 48], [769, 103], [1162, 141], [1680, 1058], [3644, 81]], "atoms_Å": "Sn 0.000 0.000 0.000; H 0.018 -1.266 1.253; H 0.406 1.253 1.199; N 2.361 -0.364 -0.041; H 2.675 -0.391 0.921; H 2.605 -1.242 -0.482; H 2.853 0.380 -0.518"}}, {"species": "SnH2", "name": "tin dihydride", "formula": "H2Sn", "spin": "singlet", "spins_tried": ["singlet", "triplet"], "starts_relaxed": {"by the learned potential": 18, "by DFT, until clearly higher": 6}, "in_PBE0-D3(BJ)": {"bonds_to_the_centre": [{"ligand": "H", "count": 2, "distances_Å": {"Sn–H": 1.774}, "bond_order": 0.97, "relaxed_force_constant_N_per_m": 176, "ligand's_intrinsic_charge_e": -0.16}], "angles_degrees": {"H–Sn–H": [91]}, "centre's_charge_e": {"intrinsic": 0.32, "Bader": 0.84}, "dipole_moment_D": 0.67, "highest_filled_level_eV": -6.62, "orbital_gap_eV": 3.63, "zero_point_energy_kJ_per_mol": 25.4, "entropy_at_298_K_J_per_mol_K": 230, "strongest_harmonic_infrared_bands_[cm⁻¹,km/mol]": [[786, 76], [1730, 846]], "atoms_Å": "Sn 0.000 0.000 0.000; H 1.169 0.105 -1.330; H 1.075 -1.102 0.882"}}, {"species": "NH3", "name": "ammonia", "formula": "H3N", "smiles": "N", "spin": "singlet"}], "run_times": ["search over shapes, conformers and spins, with the learned potential OrbMol-v2, 3 runs (3 to 7 atoms): 11 to 34 s each on 4 vCPUs (AMD EPYC).", "PBE0-D3(BJ) relaxations and vibrations, in the DFT code, 3 runs (3 to 7 atoms): 7 to 140 s each on 4 vCPUs (AMD EPYC).", "single points in four functionals, with PBE0's charges and bond orders, in the DFT code, 3 runs (3 to 7 atoms): 15 to 63 s each on 4 vCPUs (AMD EPYC).", "PBE0 single points without and with spin–orbit coupling, in the DFT code, 3 runs (3 to 7 atoms): 3 to 7 s each on 4 vCPUs (AMD EPYC).", "CCSD(T) in a triple-zeta basis, and MP2 in a quadruple-zeta one, in the DFT code (7 atoms): 17 s on 8 vCPUs (AMD EPYC).", "CCSD(T) in a triple-zeta basis, and MP2 in a quadruple-zeta one, in the DFT code, 2 runs (3 to 4 atoms): 3 to 6 s each on 4 vCPUs (AMD EPYC).", "PBE0-D3(BJ) single points of the two unrelaxed fragments, in the DFT code (3 atoms): 9 s on 4 vCPUs (AMD EPYC)."]}